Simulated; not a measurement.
{"formula": "WPt3", "space_group": "Pmmn", "property": "electric field gradients and quadrupole couplings", "method": {"name": "r²SCAN", "program": "dft", "known_error": "These runs use's own PAW data, which differ from the ground state's."}, "notes": ["The gradients are for atoms at rest. Vzz is the tensor's principal value of largest size. A site's number counts its element's sites in the structure's order.", "Spin–orbit coupling is left out, which can move the gradients at and beside W and Pt. In our tests it moved some heavy elements' by next to nothing, and Bi's in Bi₂Se₃ by over half."], "caution": "Some of these results are doubtful; see the notes after them.", "structure": {"origin_choice": 2, "cell": {"a": 4.574, "b": 5.488, "c": 4.85}, "sites": [["W", "2a", 0.25, 0.25, 0.1619], ["Pt", "2b", 0.25, 0.75, 0.1451], ["Pt", "4e", 0.25, 0.5007, 0.6617]], "relaxed_in": "r²SCAN", "starting_structure": "a calculated one from the Alexandria database"}, "values": {"sites": {"W": {"Vzz_1e21_V_per_m2": 3.82, "asymmetry": 0.72}, "Pt1": {"Vzz_1e21_V_per_m2": -5.0, "asymmetry": 0.16, "Vzz_axis": "along c"}, "Pt2": {"Vzz_1e21_V_per_m2": -3.54, "asymmetry": 0.23, "Vzz_axis": "along its bonds to Pt and W"}}}, "ground_state": {"method": "r²SCAN", "program": "dft", "energy_above_hull_meV_per_atom": 15, "magnetic_order": "none"}, "notes_on_the_results": {"notes": ["By Löwdin's projections in the DFT code, Pt1's d orbitals hold 8.90 electrons, and dxy + dx²−y² − (dxz + dyz)/2 − dz² is −0.04, with z along the axis of Vzz; Pt2's d orbitals hold 8.89 electrons, and dxy + dx²−y² − (dxz + dyz)/2 − dz² is +0.04, with z along the axis of Vzz. These counts move charge from anions to cations, so they compare only between sites with like neighbours, and to about 0.03 electron. A positive imbalance makes Vzz more positive, but uneven p orbitals, which aren't counted, often outweigh it.", "The gradient at Pt1 and Pt2 is what is left of large parts that cancel.", "At W, a coarser mesh of k-points may change the gradient by up to a quarter, or by 0.04 × 10²¹ V/m² where it is small.", "We haven't compared a gradient at W, Pt1 and Pt2 with measurement, so the known error doesn't cover it.", "The remaining notes are on the crystal's structure and ground state.", "Learned potentials relaxed some other structures of this formula and put them higher, and DFT didn't calculate them, so one may still be lower."]}, "run_times": {"this_property": ["r²SCAN single point with electric field gradients (8 atoms, 3,276 k-points): 3.2 min on 4 vCPUs (Intel Xeon).", "r²SCAN single point with electric field gradients on a coarser k-mesh as a check (8 atoms, 1,540 k-points): 67 s on 4 vCPUs (Intel Xeon).", "r²SCAN single point (8 atoms, 756 k-points): 42 s on 4 vCPUs (AMD EPYC).", "Together these used 20 vCPU-minutes."]}}